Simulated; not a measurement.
{"formula": "Ba4AsCl5", "space_group": "Immm", "property": "band gap", "method": {"name": "HSE06, without phonons or spin–orbit coupling, but for the values that name the coupling", "program": "dft", "known_error": "In our tests on 150 semiconductors to which it gave 1 to 4 eV, HSE06 missed the measured gap by 0.3 eV on average, and was up to about 1 eV too narrow in ionic ones."}, "structure": {"cell": {"a": 4.787, "b": 8.544, "c": 17.519}, "sites": [["Ba", "4g", 0, 0.2479, 0], ["Ba", "4i", 0, 0, 0.3108], ["As", "2c", 0.5, 0.5, 0], ["Cl", "2b", 0, 0.5, 0.5], ["Cl", "8l", 0, 0.2606, 0.1756]], "relaxed_in": "r²SCAN+rVV10", "starting_structure": "a calculated one from the Alexandria database"}, "values": {"band_gap_eV": 2.24, "gap_type": "direct", "valence_top_at": "Γ", "conduction_bottom_at": "Γ", "least_direct_gap_eV": 2.24, "band_gap_with_spin_orbit_eV": 2.23}, "ground_state": {"method": "r²SCAN+rVV10", "program": "dft", "energy_above_hull_meV_per_atom": 50, "band_gap_eV": 1.77, "magnetic_order": "none"}, "notes_on_the_results": {"notes": ["The gap with spin–orbit coupling is HSE06's, less the 0.01 eV that the coupling takes from the gap in r²SCAN on this structure."]}, "run_times": {"this_property": ["HSE06 single point with band energies (10 atoms, 36 k-points, bands at 4 k-points): 35 s on 16 vCPUs (Intel Xeon).", "r²SCAN single point, 2 runs (10 atoms): 11 s (24 k-points) and 21 s (135 k-points) on 4 vCPUs (Intel Xeon).", "r²SCAN single point with band energies, 3 runs (10 atoms, 24 k-points): from 14 s (bands at 11 k-points) to 39 s (bands at 59 k-points) on 4 vCPUs (Intel Xeon), summing to 69 s.", "r²SCAN+SOC single point with band energies (10 atoms, 24 k-points, with a search for the band edges over many further k-points): 12 s on 16 vCPUs (Intel Xeon).", "Together these used 19 vCPU-minutes.", "Of these, the runs added for a study of the band edges with spin–orbit coupling (methods run: r²SCAN, r²SCAN+SOC) used 9.9 vCPU-minutes.", "A calculation may also rest on runs that weren't added for it."]}}